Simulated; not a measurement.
{"material": "amorphous Nb₂Zr₂O₉ on 4H-SiC", "family": "amorphous insulators on GaN and silicon carbide", "design": {"channel": "4H-SiC", "host": "Zr", "guest": "Nb", "share": 0.5, "nitrogen": 0}, "what": "one periodic stack of amorphous Nb₂Zr₂O₉ and 4H-SiC(0001), with two interfaces", "formula": "Nb14Zr14C120H24O75Si120", "method": "Quenched from the melt with the learned potential PET-MAD, and partly relaxed in r²SCAN with the channel's inner planes held. The barriers use this stack's line-up, HSE06 edges for the channel, and dielectric-dependent PBE0 edges for the vibrating glass. The channel is two mirrored halves, whose backs are capped with hydrogen and face each other across a gap.", "check_against_measurements": {"summary": "Barriers for holes were compared with 18 photoemission values from three groups, mostly of simple oxides on GaN. A change of insulator within one group's values was 0.63 eV off, against 1.03 eV for predicting no change, but among the metal oxides alone it was hardly better than predicting no change. Barriers for electrons failed the same check (1.6 eV off, no better than no change), and oxynitrides, the interface's own dipole and the other properties are unchecked.", "properties": {"barrier for holes": {"bar": "missed, with an error in a change of 0.63 eV, where 0.5 was allowed and predicting no change gives 1.03", "least_change_taken_as_resolved": "0.65 eV"}}, "failed": {"barrier for electrons": "an error in a change of 1.63 eV, against a bar of 0.50 and 1.60 for predicting no change"}}, "known_limit": "Against 12 measured cases on GaN and SiC, ten of this method's conduction edges were within about 0.8 eV, as often high as low. MgO's was about 3 eV too low, and that of an oxide of Al and Ti 1.5 eV too high. So a change in the barrier for electrons between insulators was no better than predicting none.", "caveats": ["By our own rule, a cell is partly crystallised if its cations' strongest Bragg peak is over half a perfect crystal's. Glassy ones have 0.15 to 0.4 of it, and some lie between.", "The hybrid's gaps of these glasses can miss those of real films by about 2 eV either way. Silica's is 9.9 eV against a measured 8.9 (Afanas'ev and Stesmans, 2000), and MgO's barriers on GaN are 2.3 eV for holes and 0.1 for electrons, against a measured 1.2 and 2.8 (Supardan and colleagues, 2019)."], "quench_ps": 13.8, "partly_crystallised": false, "strongest_bragg_peak_of_the_cations": 0.297, "barriers_ev": {"electrons": -0.242, "holes": 2.447}, "r2scan_gap_at_one_k_point_ev": 1.907, "largest_force_left_ev_angstrom": 0.747, "structure_from_learned_potential": {"lattice_angstrom": [[9.228, 5.328, 0.0], [-9.228, 5.328, 0.0], [0.0, 0.0, 44.603]], "sites_fractional": [["Si", 0.0004, 0.5053, 0.6158], ["Si", 0.1656, 0.8339, 0.6151], ["Si", 0.9997, 0.0042, 0.6147], ["Si", 0.169, 0.3355, 0.6145], ["Si", 0.3285, 0.6646, 0.6158], ["Si", 0.3304, 0.1676, 0.6143], ["Si", 0.5005, 0.5056, 0.6141], ["Si", 0.669, 0.837, 0.6149], ["Si", 0.4993, 0.0051, 0.6161], ["Si", 0.6669, 0.3371, 0.6138], ["Si", 0.8313, 0.668, 0.615], ["Si", 0.8334, 0.1689, 0.6145], ["C", 0.1657, 0.6687, 0.6006], ["C", 0.3322, 0.0007, 0.6006], ["C", 0.1657, 0.1684, 0.5999], ["C", 0.3333, 0.5026, 0.5999], ["C", 0.4984, 0.8353, 0.6025], ["C", 0.4986, 0.3359, 0.6008], ["C", 0.6671, 0.67, 0.5998], ["C", 0.8335, 0.0034, 0.6], ["C", 0.6664, 0.1683, 0.6005], ["C", 0.8345, 0.5031, 0.6005], ["C", 0.9998, 0.8356, 0.6014], ["C", 0.0005, 0.3371, 0.6017], ["Si", 0.1665, 0.6669, 0.5583], ["Si", 0.3331, 0.9997, 0.5583], ["Si", 0.1664, 0.1669, 0.558], ["Si", 0.3334, 0.5007, 0.558], ["Si", 0.4994, 0.8336, 0.5591], ["Si", 0.4995, 0.3338, 0.5582], ["Si", 0.6667, 0.6673, 0.558], ["Si", 0.8333, 0.0005, 0.558], ["Si", 0.6664, 0.1664, 0.5582], ["Si", 0.8339, 0.5007, 0.5582], ["Si", 0.0, 0.8337, 0.5585], ["Si", 0.0, 0.3342, 0.5586], ["C", 0.1667, 0.5, 0.544], ["C", 0.3333, 0.8333, 0.544], ["C", 0.1667, 1.0, 0.544], ["C", 0.3333, 0.3333, 0.544], ["C", 0.5, 0.6667, 0.544], ["C", 0.5, 0.1667, 0.544], ["C", 0.6667, 0.5, 0.544], ["C", 0.8333, 0.8333, 0.544], ["C", 0.6667, 1.0, 0.544], ["C", 0.8333, 0.3333, 0.544], ["C", 0.0, 0.6667, 0.544], ["C", 0.0, 0.1667, 0.544], ["Si", 0.1667, 0.5, 0.5015], ["Si", 0.3333, 0.8333, 0.5015], ["Si", 0.1667, 1.0, 0.5015], ["Si", 0.3333, 0.3333, 0.5015], ["Si", 0.5, 0.6667, 0.5015], ["Si", 0.5, 0.1667, 0.5015], ["Si", 0.6667, 0.5, 0.5015], ["Si", 0.8333, 0.8333, 0.5015], ["Si", 0.6667, 1.0, 0.5015], ["Si", 0.8333, 0.3333, 0.5015], ["Si", 0.0, 0.6667, 0.5015], ["Si", 0.0, 0.1667, 0.5015], ["C", 0.1667, 0.6667, 0.4874], ["C", 0.3333, 0.0, 0.4874], ["C", 0.1667, 0.1667, 0.4874], ["C", 0.3333, 0.5, 0.4874], ["C", 0.5, 0.8333, 0.4874], ["C", 0.5, 0.3333, 0.4874], ["C", 0.6667, 0.6667, 0.4874], ["C", 0.8333, 0.0, 0.4874], ["C", 0.6667, 0.1667, 0.4874], ["C", 0.8333, 0.5, 0.4874], ["C", 0.0, 0.8333, 0.4874], ["C", 0.0, 0.3333, 0.4874], ["Si", 0.1667, 0.6667, 0.445], ["Si", 0.3333, 0.0, 0.445], ["Si", 0.1667, 0.1667, 0.445], ["Si", 0.3333, 0.5, 0.445], ["Si", 0.5, 0.8333, 0.445], ["Si", 0.5, 0.3333, 0.445], ["Si", 0.6667, 0.6667, 0.445], ["Si", 0.8333, 0.0, 0.445], ["Si", 0.6667, 0.1667, 0.445], ["Si", 0.8333, 0.5, 0.445], ["Si", 0.0, 0.8333, 0.445], ["Si", 0.0, 0.3333, 0.445], ["C", 1.0, 0.5, 0.4311], ["C", 0.1667, 0.8333, 0.4311], ["C", 0.0, 0.0, 0.4311], ["C", 0.1667, 0.3333, 0.4311], ["C", 0.3333, 0.6667, 0.4311], ["C", 0.3333, 0.1667, 0.4311], ["C", 0.5, 0.5, 0.4311], ["C", 0.6667, 0.8333, 0.4311], ["C", 0.5, 1.0, 0.4311], ["C", 0.6667, 0.3333, 0.4311], ["C", 0.8333, 0.6667, 0.4311], ["C", 0.8333, 0.1667, 0.4311], ["Si", 1.0, 0.5, 0.3886], ["Si", 0.1667, 0.8333, 0.3886], ["Si", 0.0, 0.0, 0.3886], ["Si", 0.1667, 0.3333, 0.3886], ["Si", 0.3333, 0.6667, 0.3886], ["Si", 0.3333, 0.1667, 0.3886], ["Si", 0.5, 0.5, 0.3886], ["Si", 0.6667, 0.8333, 0.3886], ["Si", 0.5, 1.0, 0.3886], ["Si", 0.6667, 0.3333, 0.3886], ["Si", 0.8333, 0.6667, 0.3886], ["Si", 0.8333, 0.1667, 0.3886], ["C", 0.1667, 0.6667, 0.3745], ["C", 0.3333, 0.0, 0.3745], ["C", 0.1667, 0.1667, 0.3745], ["C", 0.3333, 0.5, 0.3745], ["C", 0.5, 0.8333, 0.3745], ["C", 0.5, 0.3333, 0.3745], ["C", 0.6667, 0.6667, 0.3745], ["C", 0.8333, 0.0, 0.3745], ["C", 0.6667, 0.1667, 0.3745], ["C", 0.8333, 0.5, 0.3745], ["C", 0.0, 0.8333, 0.3745], ["C", 0.0, 0.3333, 0.3745], ["H", 0.1667, 0.6667, 0.3505], ["H", 0.3333, 0.0, 0.3505], ["H", 0.1667, 0.1667, 0.3505], ["H", 0.3333, 0.5, 0.3505], ["H", 0.5, 0.8333, 0.3505], ["H", 0.5, 0.3333, 0.3505], ["H", 0.6667, 0.6667, 0.3505], ["H", 0.8333, 0.0, 0.3505], ["H", 0.6667, 0.1667, 0.3505], ["H", 0.8333, 0.5, 0.3505], ["H", 0.0, 0.8333, 0.3505], ["H", 0.0, 0.3333, 0.3505], ["Si", 0.9988, 0.5002, 0.001], ["Si", 0.1654, 0.8348, 0.0011], ["Si", 0.9977, 0.9983, 0.9992], ["Si", 0.1648, 0.3328, 0.0005], ["Si", 0.3326, 0.6674, 0.9998], ["Si", 0.3342, 0.1671, 0.0019], ["Si", 0.4991, 0.497, 0.0007], ["Si", 0.6707, 0.8344, 0.9976], ["Si", 0.501, 0.0029, 0.9987], ["Si", 0.6652, 0.3322, 0.0009], ["Si", 0.8298, 0.6642, 0.9994], ["Si", 0.8288, 0.1675, 0.9984], ["C", 0.1665, 0.6674, 0.0144], ["C", 0.3332, 0.9994, 0.0139], ["C", 0.1654, 0.1661, 0.0141], ["C", 0.3322, 0.5007, 0.0136], ["C", 0.501, 0.8341, 0.012], ["C", 0.4998, 0.3324, 0.0155], ["C", 0.6652, 0.6661, 0.0139], ["C", 0.833, 0.0024, 0.0133], ["C", 0.6648, 0.1662, 0.0146], ["C", 0.8326, 0.4997, 0.0141], ["C", 0.9975, 0.8315, 0.0139], ["C", 0.9982, 0.333, 0.0133], ["Si", 0.1667, 0.6668, 0.0567], ["Si", 0.3336, 0.9999, 0.0565], ["Si", 0.166, 0.1664, 0.0565], ["Si", 0.3333, 0.5004, 0.0563], ["Si", 0.5007, 0.8337, 0.0555], ["Si", 0.5002, 0.3332, 0.057], ["Si", 0.6667, 0.667, 0.0561], ["Si", 0.833, 0.0004, 0.0557], ["Si", 0.6662, 0.1662, 0.0564], ["Si", 0.8332, 0.5001, 0.0565], ["Si", 0.9991, 0.8328, 0.0563], ["Si", 0.9993, 0.3328, 0.0562], ["C", 0.1667, 0.5, 0.0704], ["C", 0.3333, 0.8333, 0.0704], ["C", 0.1667, 1.0, 0.0704], ["C", 0.3333, 0.3333, 0.0704], ["C", 0.5, 0.6667, 0.0704], ["C", 0.5, 0.1667, 0.0704], ["C", 0.6667, 0.5, 0.0704], ["C", 0.8333, 0.8333, 0.0704], ["C", 0.6667, 1.0, 0.0704], ["C", 0.8333, 0.3333, 0.0704], ["C", 0.0, 0.6667, 0.0704], ["C", 0.0, 0.1667, 0.0704], ["Si", 0.1667, 0.5, 0.1129], ["Si", 0.3333, 0.8333, 0.1129], ["Si", 0.1667, 1.0, 0.1129], ["Si", 0.3333, 0.3333, 0.1129], ["Si", 0.5, 0.6667, 0.1129], ["Si", 0.5, 0.1667, 0.1129], ["Si", 0.6667, 0.5, 0.1129], ["Si", 0.8333, 0.8333, 0.1129], ["Si", 0.6667, 1.0, 0.1129], ["Si", 0.8333, 0.3333, 0.1129], ["Si", 0.0, 0.6667, 0.1129], ["Si", 0.0, 0.1667, 0.1129], ["C", 0.1667, 0.6667, 0.127], ["C", 0.3333, 0.0, 0.127], ["C", 0.1667, 0.1667, 0.127], ["C", 0.3333, 0.5, 0.127], ["C", 0.5, 0.8333, 0.127], ["C", 0.5, 0.3333, 0.127], ["C", 0.6667, 0.6667, 0.127], ["C", 0.8333, 0.0, 0.127], ["C", 0.6667, 0.1667, 0.127], ["C", 0.8333, 0.5, 0.127], ["C", 0.0, 0.8333, 0.127], ["C", 0.0, 0.3333, 0.127], ["Si", 0.1667, 0.6667, 0.1694], ["Si", 0.3333, 0.0, 0.1694], ["Si", 0.1667, 0.1667, 0.1694], ["Si", 0.3333, 0.5, 0.1694], ["Si", 0.5, 0.8333, 0.1694], ["Si", 0.5, 0.3333, 0.1694], ["Si", 0.6667, 0.6667, 0.1694], ["Si", 0.8333, 0.0, 0.1694], ["Si", 0.6667, 0.1667, 0.1694], ["Si", 0.8333, 0.5, 0.1694], ["Si", 0.0, 0.8333, 0.1694], ["Si", 0.0, 0.3333, 0.1694], ["C", 1.0, 0.5, 0.1833], ["C", 0.1667, 0.8333, 0.1833], ["C", 0.0, 0.0, 0.1833], ["C", 0.1667, 0.3333, 0.1833], ["C", 0.3333, 0.6667, 0.1833], ["C", 0.3333, 0.1667, 0.1833], ["C", 0.5, 0.5, 0.1833], ["C", 0.6667, 0.8333, 0.1833], ["C", 0.5, 1.0, 0.1833], ["C", 0.6667, 0.3333, 0.1833], ["C", 0.8333, 0.6667, 0.1833], ["C", 0.8333, 0.1667, 0.1833], ["Si", 1.0, 0.5, 0.2258], ["Si", 0.1667, 0.8333, 0.2258], ["Si", 0.0, 0.0, 0.2258], ["Si", 0.1667, 0.3333, 0.2258], ["Si", 0.3333, 0.6667, 0.2258], ["Si", 0.3333, 0.1667, 0.2258], ["Si", 0.5, 0.5, 0.2258], ["Si", 0.6667, 0.8333, 0.2258], ["Si", 0.5, 1.0, 0.2258], ["Si", 0.6667, 0.3333, 0.2258], ["Si", 0.8333, 0.6667, 0.2258], ["Si", 0.8333, 0.1667, 0.2258], ["C", 0.1667, 0.6667, 0.2399], ["C", 0.3333, 0.0, 0.2399], ["C", 0.1667, 0.1667, 0.2399], ["C", 0.3333, 0.5, 0.2399], ["C", 0.5, 0.8333, 0.2399], ["C", 0.5, 0.3333, 0.2399], ["C", 0.6667, 0.6667, 0.2399], ["C", 0.8333, 0.0, 0.2399], ["C", 0.6667, 0.1667, 0.2399], ["C", 0.8333, 0.5, 0.2399], ["C", 0.0, 0.8333, 0.2399], ["C", 0.0, 0.3333, 0.2399], ["H", 0.1667, 0.6667, 0.2639], ["H", 0.3333, 0.0, 0.2639], ["H", 0.1667, 0.1667, 0.2639], ["H", 0.3333, 0.5, 0.2639], ["H", 0.5, 0.8333, 0.2639], ["H", 0.5, 0.3333, 0.2639], ["H", 0.6667, 0.6667, 0.2639], ["H", 0.8333, 0.0, 0.2639], ["H", 0.6667, 0.1667, 0.2639], ["H", 0.8333, 0.5, 0.2639], ["H", 0.0, 0.8333, 0.2639], ["H", 0.0, 0.3333, 0.2639], ["O", 0.0085, 0.5247, 0.6529], ["O", 0.6303, 0.1761, 0.7962], ["O", 0.192, 0.6223, 0.7819], ["Zr", 0.9047, 0.7628, 0.8234], ["Zr", 0.6852, 0.6862, 0.6798], ["Zr", 0.6874, 0.2065, 0.6795], ["O", 0.8265, 0.8634, 0.703], ["O", 0.6845, 0.6573, 0.9123], ["O", 0.6911, 0.8361, 0.9617], ["O", 0.4966, 0.1641, 0.7011], ["O", 0.6769, 0.4304, 0.7653], ["O", 0.9342, 0.3464, 0.7935], ["O", 0.7482, 0.8173, 0.8295], ["O", 0.9791, 0.1713, 0.8262], ["O", 0.7029, 0.5758, 0.7186], ["O", 0.336, 0.1715, 0.9648], ["Zr", 0.5132, 0.8571, 0.7164], ["Nb", 0.3073, 0.8198, 0.8634], ["O", 0.0113, 0.515, 0.9634], ["O", 0.3114, 0.6662, 0.962], ["O", 0.4572, 0.5199, 0.8582], ["Nb", 0.39, 0.5672, 0.8253], ["O", 0.8811, 0.9396, 0.8911], ["Nb", 0.7993, 0.1455, 0.8076], ["O", 0.1589, 0.6544, 0.9009], ["Nb", 0.5666, 0.3523, 0.7224], ["O", 0.3178, 0.1526, 0.6506], ["O", 0.1818, 0.5243, 0.7032], ["Nb", 0.1348, 0.6475, 0.6849], ["O", 0.2425, 0.3837, 0.8134], ["Zr", 0.3093, 0.0112, 0.6801], ["O", 0.367, 0.9272, 0.8289], ["O", 0.8307, 0.7531, 0.7767], ["O", 0.8334, 0.4841, 0.9126], ["Zr", 0.8592, 0.6137, 0.7477], ["O", 0.4857, 0.7698, 0.8071], ["Zr", 0.6413, 0.4804, 0.9329], ["O", 0.6873, 0.0485, 0.9045], ["O", 0.0991, 0.1094, 0.7767], ["Zr", 0.696, 0.9243, 0.8725], ["O", 0.2969, 0.9586, 0.8878], ["O", 0.3155, 0.8258, 0.6985], ["Nb", 0.1511, 0.1728, 0.8188], ["O", 0.0877, 0.7707, 0.8528], ["O", 0.5035, 0.5232, 0.6508], ["Nb", 0.6551, 0.77, 0.786], ["Nb", 0.5466, 0.2881, 0.7953], ["O", 0.6875, 0.844, 0.6513], ["O", 0.9387, 0.6096, 0.7975], ["Nb", 0.274, 0.2683, 0.9389], ["O", 0.4077, 0.4004, 0.9117], ["O", 0.6638, 0.3348, 0.9642], ["O", 0.5868, 0.7712, 0.7491], ["O", 0.3045, 0.6419, 0.6522], ["Zr", 0.3248, 0.4795, 0.6802], ["O", 0.6736, 0.3372, 0.65], ["O", 0.1701, 0.8305, 0.6526], ["O", 0.7087, 0.0708, 0.8435], ["O", 0.1855, 0.3407, 0.6507], ["O", 0.0136, 0.6564, 0.7167], ["O", 0.5798, 0.3583, 0.8341], ["O", 0.4912, 0.4733, 0.9646], ["O", 0.813, 0.1803, 0.9624], ["Zr", 0.655, 0.1635, 0.9343], ["Zr", 0.341, 0.83, 0.7877], ["O", 0.8089, 0.6219, 0.8573], ["O", 0.2028, 0.0234, 0.7182], ["O", 0.5639, 0.2843, 0.9054], ["Nb", 0.1573, 0.6715, 0.9424], ["O", 0.0512, 0.9712, 0.8352], ["O", 0.4289, 0.3868, 0.705], ["O", 0.9966, 0.0165, 0.6511], ["Nb", 0.8836, 0.0395, 0.6828], ["Nb", 0.2312, 0.0646, 0.7587], ["O", 0.185, 0.892, 0.7762], ["O", 0.2594, 0.1937, 0.858], ["O", 0.1623, 0.1236, 0.9134], ["O", 0.0111, 0.1728, 0.7054], ["O", 0.8295, 0.1663, 0.6519], ["O", 0.4992, 0.026, 0.6531], ["O", 0.1694, 0.3307, 0.9632], ["O", 0.4516, 0.9252, 0.7528], ["O", 0.8179, 0.655, 0.9626], ["Zr", 0.4595, 0.3324, 0.8716], ["O", 0.4719, 0.8073, 0.8739], ["O", 0.8182, 0.6639, 0.6512], ["Zr", 0.8436, 0.8344, 0.9329], ["O", 0.494, 0.6766, 0.6965], ["O", 0.9946, 0.9846, 0.9632], ["Nb", 0.9392, 0.5978, 0.8811], ["O", 0.5076, 0.0198, 0.9621], ["O", 0.4361, 0.2237, 0.7534], ["Nb", 0.0442, 0.5234, 0.8119], ["O", 0.9618, 0.4745, 0.8522], ["O", 0.2388, 0.6218, 0.838], ["O", 0.3375, 0.1717, 0.8021], ["O", 0.748, 0.3587, 0.7119], ["O", 0.6915, 0.0311, 0.7011], ["O", 0.7585, 0.9959, 0.7834], ["Zr", 0.1066, 0.9634, 0.8808], ["O", 0.1685, 0.8291, 0.9635], ["O", 0.5311, 0.5659, 0.7971], ["O", 0.0004, 0.7856, 0.9085]]}, "structure_after_r2scan": {"lattice_angstrom": [[9.228, 5.328, 0.0], [-9.228, 5.328, 0.0], [0.0, 0.0, 44.603]], "sites_fractional": [["Si", 0.0001, 0.5014, 0.6148], ["Si", 0.1658, 0.8304, 0.6144], ["Si", 0.9991, 0.0012, 0.6147], ["Si", 0.1692, 0.3326, 0.6143], ["Si", 0.3293, 0.6616, 0.6154], ["Si", 0.3297, 0.1641, 0.6143], ["Si", 0.5008, 0.5023, 0.6142], ["Si", 0.6688, 0.8332, 0.6154], ["Si", 0.5, 0.0029, 0.6157], ["Si", 0.6674, 0.3342, 0.614], ["Si", 0.8314, 0.6653, 0.615], ["Si", 0.8326, 0.1652, 0.6142], ["C", 0.1662, 0.6657, 0.6002], ["C", 0.3324, 0.9983, 0.6005], ["C", 0.1654, 0.1656, 0.6], ["C", 0.334, 0.4999, 0.5999], ["C", 0.4989, 0.8329, 0.6028], ["C", 0.4988, 0.333, 0.6013], ["C", 0.6669, 0.6671, 0.6001], ["C", 0.8327, 0.9999, 0.6002], ["C", 0.6667, 0.1664, 0.6004], ["C", 0.834, 0.5006, 0.6005], ["C", 0.9998, 0.8332, 0.6015], ["C", 0.0003, 0.3335, 0.6016], ["Si", 0.1666, 0.6665, 0.558], ["Si", 0.3331, 0.9994, 0.5582], ["Si", 0.1663, 0.1663, 0.558], ["Si", 0.3336, 0.5002, 0.558], ["Si", 0.4997, 0.8331, 0.559], ["Si", 0.4995, 0.3333, 0.5584], ["Si", 0.6666, 0.6668, 0.5581], ["Si", 0.8331, 0.9999, 0.5581], ["Si", 0.6665, 0.1662, 0.5581], ["Si", 0.8336, 0.5003, 0.5582], ["Si", 0.9999, 0.8333, 0.5585], ["Si", 1.0, 0.3334, 0.5585], ["C", 0.1667, 0.5, 0.544], ["C", 0.3333, 0.8333, 0.544], ["C", 0.1667, 1.0, 0.544], ["C", 0.3333, 0.3333, 0.544], ["C", 0.5, 0.6667, 0.544], ["C", 0.5, 0.1667, 0.544], ["C", 0.6667, 0.5, 0.544], ["C", 0.8333, 0.8333, 0.544], ["C", 0.6667, 1.0, 0.544], ["C", 0.8333, 0.3333, 0.544], ["C", 0.0, 0.6667, 0.544], ["C", 0.0, 0.1667, 0.544], ["Si", 0.1667, 0.5, 0.5015], ["Si", 0.3333, 0.8333, 0.5015], ["Si", 0.1667, 1.0, 0.5015], ["Si", 0.3333, 0.3333, 0.5015], ["Si", 0.5, 0.6667, 0.5015], ["Si", 0.5, 0.1667, 0.5015], ["Si", 0.6667, 0.5, 0.5015], ["Si", 0.8333, 0.8333, 0.5015], ["Si", 0.6667, 1.0, 0.5015], ["Si", 0.8333, 0.3333, 0.5015], ["Si", 0.0, 0.6667, 0.5015], ["Si", 0.0, 0.1667, 0.5015], ["C", 0.1667, 0.6667, 0.4874], ["C", 0.3333, 0.0, 0.4874], ["C", 0.1667, 0.1667, 0.4874], ["C", 0.3333, 0.5, 0.4874], ["C", 0.5, 0.8333, 0.4874], ["C", 0.5, 0.3333, 0.4874], ["C", 0.6667, 0.6667, 0.4874], ["C", 0.8333, 0.0, 0.4874], ["C", 0.6667, 0.1667, 0.4874], ["C", 0.8333, 0.5, 0.4874], ["C", 0.0, 0.8333, 0.4874], ["C", 0.0, 0.3333, 0.4874], ["Si", 0.1667, 0.6667, 0.445], ["Si", 0.3333, 0.0, 0.445], ["Si", 0.1667, 0.1667, 0.445], ["Si", 0.3333, 0.5, 0.445], ["Si", 0.5, 0.8333, 0.445], ["Si", 0.5, 0.3333, 0.445], ["Si", 0.6667, 0.6667, 0.445], ["Si", 0.8333, 0.0, 0.445], ["Si", 0.6667, 0.1667, 0.445], ["Si", 0.8333, 0.5, 0.445], ["Si", 0.0, 0.8333, 0.445], ["Si", 0.0, 0.3333, 0.445], ["C", 1.0, 0.5, 0.4311], ["C", 0.1667, 0.8333, 0.4311], ["C", 0.0, 0.0, 0.4311], ["C", 0.1667, 0.3333, 0.4311], ["C", 0.3333, 0.6667, 0.4311], ["C", 0.3333, 0.1667, 0.4311], ["C", 0.5, 0.5, 0.4311], ["C", 0.6667, 0.8333, 0.4311], ["C", 0.5, 1.0, 0.4311], ["C", 0.6667, 0.3333, 0.4311], ["C", 0.8333, 0.6667, 0.4311], ["C", 0.8333, 0.1667, 0.4311], ["Si", 1.0, 0.5, 0.3886], ["Si", 0.1667, 0.8333, 0.3886], ["Si", 0.0, 0.0, 0.3886], ["Si", 0.1667, 0.3333, 0.3886], ["Si", 0.3333, 0.6667, 0.3886], ["Si", 0.3333, 0.1667, 0.3886], ["Si", 0.5, 0.5, 0.3886], ["Si", 0.6667, 0.8333, 0.3886], ["Si", 0.5, 1.0, 0.3886], ["Si", 0.6667, 0.3333, 0.3886], ["Si", 0.8333, 0.6667, 0.3886], ["Si", 0.8333, 0.1667, 0.3886], ["C", 0.1667, 0.6667, 0.3745], ["C", 0.3333, 0.0, 0.3745], ["C", 0.1667, 0.1667, 0.3745], ["C", 0.3333, 0.5, 0.3745], ["C", 0.5, 0.8333, 0.3745], ["C", 0.5, 0.3333, 0.3745], ["C", 0.6667, 0.6667, 0.3745], ["C", 0.8333, 0.0, 0.3745], ["C", 0.6667, 0.1667, 0.3745], ["C", 0.8333, 0.5, 0.3745], ["C", 0.0, 0.8333, 0.3745], ["C", 0.0, 0.3333, 0.3745], ["H", 0.1667, 0.6667, 0.3505], ["H", 0.3333, 0.0, 0.3505], ["H", 0.1667, 0.1667, 0.3505], ["H", 0.3333, 0.5, 0.3505], ["H", 0.5, 0.8333, 0.3505], ["H", 0.5, 0.3333, 0.3505], ["H", 0.6667, 0.6667, 0.3505], ["H", 0.8333, 0.0, 0.3505], ["H", 0.6667, 0.1667, 0.3505], ["H", 0.8333, 0.5, 0.3505], ["H", 0.0, 0.8333, 0.3505], ["H", 0.0, 0.3333, 0.3505], ["Si", 0.9991, 0.5027, 0.0009], ["Si", 0.1661, 0.8356, 0.0019], ["Si", 0.9999, 0.0006, 0.9999], ["Si", 0.167, 0.3338, 0.9996], ["Si", 0.3283, 0.6692, 0.9977], ["Si", 0.3349, 0.167, 0.0021], ["Si", 0.4992, 0.4975, 0.9998], ["Si", 0.6721, 0.8344, 0.9975], ["Si", 0.5013, 0.0026, 0.9989], ["Si", 0.6655, 0.3324, 0.0004], ["Si", 0.8296, 0.6625, 0.0003], ["Si", 0.8309, 0.1685, 0.9987], ["C", 0.1659, 0.6679, 0.0148], ["C", 0.3345, 0.0003, 0.0143], ["C", 0.1669, 0.1676, 0.0141], ["C", 0.3329, 0.5031, 0.0123], ["C", 0.5006, 0.8331, 0.0111], ["C", 0.5004, 0.3334, 0.015], ["C", 0.6649, 0.6656, 0.0137], ["C", 0.8338, 0.0029, 0.0133], ["C", 0.6658, 0.1669, 0.0143], ["C", 0.832, 0.4987, 0.0143], ["C", 0.9971, 0.8318, 0.0141], ["C", 0.0004, 0.3348, 0.0127], ["Si", 0.1668, 0.6666, 0.0567], ["Si", 0.334, 0.0001, 0.0567], ["Si", 0.1663, 0.1668, 0.0565], ["Si", 0.3334, 0.5011, 0.0557], ["Si", 0.5003, 0.833, 0.0552], ["Si", 0.5004, 0.3335, 0.0569], ["Si", 0.6662, 0.6666, 0.0561], ["Si", 0.833, 0.0005, 0.0558], ["Si", 0.6663, 0.1663, 0.0563], ["Si", 0.8329, 0.4997, 0.0566], ["Si", 0.9988, 0.8327, 0.0565], ["Si", 0.9999, 0.3332, 0.056], ["C", 0.1667, 0.5, 0.0704], ["C", 0.3333, 0.8333, 0.0704], ["C", 0.1667, 1.0, 0.0704], ["C", 0.3333, 0.3333, 0.0704], ["C", 0.5, 0.6667, 0.0704], ["C", 0.5, 0.1667, 0.0704], ["C", 0.6667, 0.5, 0.0704], ["C", 0.8333, 0.8333, 0.0704], ["C", 0.6667, 1.0, 0.0704], ["C", 0.8333, 0.3333, 0.0704], ["C", 0.0, 0.6667, 0.0704], ["C", 0.0, 0.1667, 0.0704], ["Si", 0.1667, 0.5, 0.1129], ["Si", 0.3333, 0.8333, 0.1129], ["Si", 0.1667, 1.0, 0.1129], ["Si", 0.3333, 0.3333, 0.1129], ["Si", 0.5, 0.6667, 0.1129], ["Si", 0.5, 0.1667, 0.1129], ["Si", 0.6667, 0.5, 0.1129], ["Si", 0.8333, 0.8333, 0.1129], ["Si", 0.6667, 1.0, 0.1129], ["Si", 0.8333, 0.3333, 0.1129], ["Si", 0.0, 0.6667, 0.1129], ["Si", 0.0, 0.1667, 0.1129], ["C", 0.1667, 0.6667, 0.127], ["C", 0.3333, 0.0, 0.127], ["C", 0.1667, 0.1667, 0.127], ["C", 0.3333, 0.5, 0.127], ["C", 0.5, 0.8333, 0.127], ["C", 0.5, 0.3333, 0.127], ["C", 0.6667, 0.6667, 0.127], ["C", 0.8333, 0.0, 0.127], ["C", 0.6667, 0.1667, 0.127], ["C", 0.8333, 0.5, 0.127], ["C", 0.0, 0.8333, 0.127], ["C", 0.0, 0.3333, 0.127], ["Si", 0.1667, 0.6667, 0.1694], ["Si", 0.3333, 0.0, 0.1694], ["Si", 0.1667, 0.1667, 0.1694], ["Si", 0.3333, 0.5, 0.1694], ["Si", 0.5, 0.8333, 0.1694], ["Si", 0.5, 0.3333, 0.1694], ["Si", 0.6667, 0.6667, 0.1694], ["Si", 0.8333, 0.0, 0.1694], ["Si", 0.6667, 0.1667, 0.1694], ["Si", 0.8333, 0.5, 0.1694], ["Si", 0.0, 0.8333, 0.1694], ["Si", 0.0, 0.3333, 0.1694], ["C", 1.0, 0.5, 0.1833], ["C", 0.1667, 0.8333, 0.1833], ["C", 0.0, 0.0, 0.1833], ["C", 0.1667, 0.3333, 0.1833], ["C", 0.3333, 0.6667, 0.1833], ["C", 0.3333, 0.1667, 0.1833], ["C", 0.5, 0.5, 0.1833], ["C", 0.6667, 0.8333, 0.1833], ["C", 0.5, 1.0, 0.1833], ["C", 0.6667, 0.3333, 0.1833], ["C", 0.8333, 0.6667, 0.1833], ["C", 0.8333, 0.1667, 0.1833], ["Si", 1.0, 0.5, 0.2258], ["Si", 0.1667, 0.8333, 0.2258], ["Si", 0.0, 0.0, 0.2258], ["Si", 0.1667, 0.3333, 0.2258], ["Si", 0.3333, 0.6667, 0.2258], ["Si", 0.3333, 0.1667, 0.2258], ["Si", 0.5, 0.5, 0.2258], ["Si", 0.6667, 0.8333, 0.2258], ["Si", 0.5, 1.0, 0.2258], ["Si", 0.6667, 0.3333, 0.2258], ["Si", 0.8333, 0.6667, 0.2258], ["Si", 0.8333, 0.1667, 0.2258], ["C", 0.1667, 0.6667, 0.2399], ["C", 0.3333, 0.0, 0.2399], ["C", 0.1667, 0.1667, 0.2399], ["C", 0.3333, 0.5, 0.2399], ["C", 0.5, 0.8333, 0.2399], ["C", 0.5, 0.3333, 0.2399], ["C", 0.6667, 0.6667, 0.2399], ["C", 0.8333, 0.0, 0.2399], ["C", 0.6667, 0.1667, 0.2399], ["C", 0.8333, 0.5, 0.2399], ["C", 0.0, 0.8333, 0.2399], ["C", 0.0, 0.3333, 0.2399], ["H", 0.1667, 0.6667, 0.2639], ["H", 0.3333, 0.0, 0.2639], ["H", 0.1667, 0.1667, 0.2639], ["H", 0.3333, 0.5, 0.2639], ["H", 0.5, 0.8333, 0.2639], ["H", 0.5, 0.3333, 0.2639], ["H", 0.6667, 0.6667, 0.2639], ["H", 0.8333, 0.0, 0.2639], ["H", 0.6667, 0.1667, 0.2639], ["H", 0.8333, 0.5, 0.2639], ["H", 0.0, 0.8333, 0.2639], ["H", 0.0, 0.3333, 0.2639], ["O", 0.0097, 0.5164, 0.652], ["O", 0.6567, 0.1305, 0.7963], ["O", 0.2343, 0.5706, 0.788], ["Zr", 0.9514, 0.7295, 0.8143], ["Zr", 0.6865, 0.6754, 0.6807], ["Zr", 0.691, 0.2035, 0.6797], ["O", 0.8142, 0.8533, 0.7045], ["O", 0.6937, 0.665, 0.9118], ["O", 0.7002, 0.8347, 0.9617], ["O", 0.4973, 0.1583, 0.701], ["O", 0.6701, 0.383, 0.7661], ["O", 0.9612, 0.3005, 0.7968], ["O", 0.7836, 0.769, 0.8198], ["O", 0.0038, 0.115, 0.826], ["O", 0.692, 0.5495, 0.7191], ["O", 0.3395, 0.1721, 0.9648], ["Zr", 0.5084, 0.8461, 0.7175], ["Nb", 0.304, 0.7597, 0.8632], ["O", 0.0031, 0.523, 0.9633], ["O", 0.2929, 0.6726, 0.9606], ["O", 0.4856, 0.4879, 0.8537], ["Nb", 0.3982, 0.5199, 0.8221], ["O", 0.8986, 0.9266, 0.8933], ["Nb", 0.8235, 0.096, 0.8091], ["O", 0.1395, 0.6195, 0.8991], ["Nb", 0.5475, 0.3292, 0.7246], ["O", 0.3157, 0.1458, 0.6508], ["O", 0.1854, 0.5144, 0.7028], ["Nb", 0.143, 0.6374, 0.6825], ["O", 0.2768, 0.3209, 0.8097], ["Zr", 0.3119, 0.0011, 0.6786], ["O", 0.3845, 0.8666, 0.8289], ["O", 0.8369, 0.7025, 0.7698], ["O", 0.8343, 0.4782, 0.9096], ["Zr", 0.8547, 0.549, 0.7429], ["O", 0.5151, 0.7287, 0.8134], ["Zr", 0.6491, 0.4814, 0.9316], ["O", 0.6877, 0.0278, 0.9066], ["O", 0.1173, 0.0335, 0.7782], ["Zr", 0.6906, 0.8869, 0.8807], ["O", 0.2809, 0.8994, 0.884], ["O", 0.3241, 0.8164, 0.6971], ["Nb", 0.1749, 0.117, 0.8173], ["O", 0.1008, 0.6769, 0.842], ["O", 0.5041, 0.5176, 0.6514], ["Nb", 0.6739, 0.73, 0.7844], ["Nb", 0.5559, 0.2281, 0.7946], ["O", 0.6857, 0.8346, 0.6519], ["O", 0.9496, 0.5485, 0.7923], ["Nb", 0.2899, 0.2749, 0.9386], ["O", 0.433, 0.3903, 0.9098], ["O", 0.6661, 0.3347, 0.9634], ["O", 0.5367, 0.7685, 0.7579], ["O", 0.3065, 0.636, 0.6519], ["Zr", 0.3259, 0.4688, 0.6805], ["O", 0.6761, 0.3327, 0.6504], ["O", 0.173, 0.8229, 0.6519], ["O", 0.7273, 0.0042, 0.844], ["O", 0.1867, 0.3362, 0.6506], ["O", 0.0156, 0.6377, 0.7129], ["O", 0.5872, 0.3079, 0.8326], ["O", 0.4956, 0.4735, 0.9633], ["O", 0.8185, 0.1802, 0.9624], ["Zr", 0.6586, 0.1567, 0.935], ["Zr", 0.3792, 0.7875, 0.7874], ["O", 0.8465, 0.607, 0.8525], ["O", 0.2067, 0.977, 0.7193], ["O", 0.5781, 0.2644, 0.9048], ["Nb", 0.134, 0.6785, 0.9402], ["O", 0.0783, 0.9177, 0.838], ["O", 0.4143, 0.368, 0.7071], ["O", 0.9931, 0.0101, 0.6513], ["Nb", 0.8748, 0.027, 0.6824], ["Nb", 0.253, 0.9861, 0.7595], ["O", 0.1742, 0.812, 0.7816], ["O", 0.2778, 0.153, 0.8585], ["O", 0.1809, 0.1281, 0.913], ["O", 0.9968, 0.1676, 0.7044], ["O", 0.8246, 0.1577, 0.6518], ["O", 0.501, 0.0244, 0.6527], ["O", 0.1781, 0.3315, 0.9621], ["O", 0.4149, 0.9268, 0.7531], ["O", 0.819, 0.6488, 0.963], ["Zr", 0.4766, 0.3019, 0.8703], ["O", 0.4676, 0.7638, 0.8796], ["O", 0.8197, 0.6607, 0.6514], ["Zr", 0.8619, 0.8312, 0.9362], ["O", 0.4972, 0.6682, 0.6994], ["O", 0.0031, 0.9925, 0.9636], ["Nb", 0.9462, 0.5415, 0.8759], ["O", 0.5082, 0.019, 0.9622], ["O", 0.4264, 0.1962, 0.7554], ["Nb", 0.0625, 0.4837, 0.8134], ["O", 0.944, 0.397, 0.8521], ["O", 0.2482, 0.5453, 0.843], ["O", 0.3547, 0.0906, 0.8034], ["O", 0.7501, 0.3498, 0.7145], ["O", 0.6816, 0.0209, 0.7016], ["O", 0.785, 0.9607, 0.7813], ["Zr", 0.1158, 0.9544, 0.884], ["O", 0.1688, 0.8367, 0.9649], ["O", 0.5362, 0.5327, 0.7889], ["O", 0.033, 0.7868, 0.9153]]}, "definitions": "The barrier for holes is the channel's valence edge less the insulator's, and that for electrons is the insulator's conduction edge less the channel's. By our own rule, the glass's valence edge passes over one filled level for every 20 anions, which in oxides usually puts it 0.2 to 0.7 eV under the highest, and with nitrogen can put it further. Its conduction edge passes over up to as many empty levels that are spread over fewer than ten atoms.", "run_times": ["r²SCAN and HSE06 on the channel's crystal (8 atoms): 8 s on 16 vCPUs (Intel Xeon).", "melt, quench and vibrations of the glass with PET-MAD, 6 runs (104 atoms): 1,375 to 3,407 s each on 4 vCPUs (AMD EPYC).", "r²SCAN relaxation of the glass in the DFT code, 6 runs (104 atoms): 131 to 710 s each on 16 vCPUs (AMD EPYC, Intel Xeon).", "levels of the glass in the DFT code, once with HSE06 and twice with dielectric-dependent PBE0, 6 runs (104 atoms): 234 to 483 s each on 16 vCPUs (AMD EPYC, Intel Xeon).", "melt and quench of the insulator on the channel with PET-MAD, 10 runs (271 atoms): 832 to 1,560 s each on 16 vCPUs (AMD EPYC, Intel Xeon).", "r²SCAN relaxation of the stack in the DFT code, 10 runs (367 atoms): 268 to 632 s each on 16 vCPUs (AMD EPYC, Intel Xeon)."]}